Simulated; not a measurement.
{"formula": "LiSc2Ir", "space_group": "Fm-3m", "property": "Bader charges", "method": {"name": "r²SCAN, with Bader's analysis of the density", "program": "our DFT code", "known_error": "In our tests on over 100 crystals, our DFT code's and VASP's mean charges of an element differed by 0.01 e in the median, and by about 0.3 e at most, in perchlorates, where our DFT code's match a calculation with all the electrons."}, "notes": ["A Bader charge is not an oxidation state: in a salt it's usually smaller, and in an alloy it also counts how the atoms share the space.", "Our own script averages the atoms' charges, and gives any maximum of the density on a bond between two like atoms of a non-metal or metalloid to those atoms.", "Electrons between the atoms, as in an electride, count as an atom's unless the density has a maximum there.", "The values leave out spin–orbit coupling."], "values": {"mean_charges_e": {"Li": 0.81, "Sc": 1.41, "Ir": -3.64}, "mean_basin_volumes_Å3": {"Li": 3.5, "Sc": 12.3, "Ir": 41.2}}, "structure": {"cell": {"a": 6.519}, "sites": [["Li", "4a", 0, 0, 0], ["Sc", "8c", 0.25, 0.25, 0.25], ["Ir", "4b", 0.5, 0.5, 0.5]], "relaxed_in": "r²SCAN", "starting_structure": "a calculated one from the Materials Project"}, "ground_state": {"method": "r²SCAN", "program": "our DFT code", "energy_above_hull_meV_per_atom": 0, "magnetic_order": "none"}, "run_times": {"this_property": ["Our DFT code, r²SCAN single point with Bader charges (4 atoms, 15×15×15 k-mesh): 13 s on 4 vCPUs (Intel Xeon)."]}}